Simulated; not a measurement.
{"formula": "CsTl2ZrBr8", "space_group": "P2/m", "property": "Bader charges", "method": {"name": "r²SCAN+rVV10, with Bader's analysis of the density", "program": "our DFT code", "known_error": "In our tests on over 100 crystals, our DFT code's and VASP's mean charges of an element differed by 0.01 e in the median, and by about 0.3 e at most, in perchlorates, where our DFT code's match a calculation with all the electrons."}, "notes": ["Sites are numbered by element in the order of the structure's list, and are given only where an element's atoms differ by 0.05 e or more.", "A Bader charge is not an oxidation state: in a salt it's usually smaller, and in an alloy it also counts how the atoms share the space.", "Our own script averages the atoms' charges, and gives any maximum of the density on a bond between two like atoms of a non-metal or metalloid to those atoms.", "Electrons between the atoms, as in an electride, count as an atom's unless the density has a maximum there.", "The values leave out spin–orbit coupling."], "caution": "The crystal's structure or ground state is in some doubt; see the notes after the results.", "values": {"mean_charges_e": {"Cs": 0.87, "Tl": 0.71, "Zr": 2.27, "Br": -0.57}, "charges_of_unlike_sites_e": {"Br1": -0.65, "Br2": -0.37, "Br3": -0.63}, "mean_basin_volumes_Å3": {"Cs": 39.1, "Tl": 29.4, "Zr": 12.6, "Br": 35.6}}, "structure": {"cell": {"a": 5.989, "b": 7.32, "c": 9.499, "beta": 107.97}, "sites": [["Cs", "1a", 0, 0, 0], ["Tl", "2n", 0.3376, 0.5, 0.6855], ["Zr", "1c", 0, 0, 0.5], ["Br", "2m", 0.3676, 0, 0.741], ["Br", "2n", 0.2451, 0.5, 0.001], ["Br", "4o", 0.1789, 0.2527, 0.371]], "relaxed_in": "r²SCAN+rVV10", "starting_structure": "a calculated one from the Alexandria database"}, "ground_state": {"method": "r²SCAN+rVV10", "program": "our DFT code", "energy_above_hull_meV_per_atom": 50, "magnetic_order": "none"}, "notes_on_the_results": {"notes": ["The remaining notes are on the crystal's structure and ground state.", "The crystal's relaxation began in space group P-1 with 12 atoms in the primitive cell, and ended within 0.03 Å of the higher symmetry of space group P2/m.", "The ground state's Fermi level lies about 1.1 eV below a gap of about 0.7 eV, with 1 hole between them for every 12 atoms.", "In our runs, under 1% of the halogen-rich crystals that began from a measured structure were metals without moments. So the real crystal may distort, split its valences or take moments, and have a gap, though HSE06 seldom opened one in such a metal's own structure."]}, "run_times": {"this_property": ["Our DFT code, r²SCAN+rVV10 single point with Bader charges (12 atoms, 270 k-points): 52 s on 16 vCPUs (Intel Xeon)."]}}